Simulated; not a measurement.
{"formula": "Fe5Co2", "space_group": "I4/mmm", "property": "magnetic ground state among collinear orders", "method": {"name": "r²SCAN", "program": "dft", "known_error": "On metals of V to Ni other than oxides and halides in our tests, it told rightly whether a magnet has a net moment or is an antiferromagnet in 82 of 96, made strong magnets' net moments 14% too large on average, and gave moments to 13 of 22 that have no magnetic order. Its competing phases and elements may have used one too. Put on one zero, their energies agreed within 0.13 meV per atom in nine of ten, but about one magnetic run in fifty ended in another state."}, "notes": ["The moments are spins alone, and a site's is that within a sphere whose radius is about 0.4 of its atom's shortest bond.", "A label such as Fe1 counts that element's sites, in the structure's order.", "Moments that are too large can reverse the polarisation's sign, as they do in iron.", "In our tests r²SCAN made most magnetic metals' net moments too large, a few by over half. A weak moment can be several times too large, and even a large one may not be real."], "caution": "Some of these results are doubtful; see the notes after them.", "values": {"magnetic_order": "ferromagnetic", "kind_of_order_is_decided_in_this_method": true, "net_moment_μB_per_formula_unit": 17.24, "magnetisation_T": 2.5, "site_moments_μB": {"Fe1": 3.04, "Fe2": 2.93, "Fe3": 2.74, "Co": 1.92}, "spin_polarisation_at_fermi_level_percent": -23, "list_of_orders": [{"order": "parallel spins", "energy_meV_per_magnetic_atom": 0}, {"order": "spins opposed in none of the Co–Fe1 pairs at 2.45 Å, none of the Co–Fe2 pairs at 2.45 Å, all of the Fe3–Fe3 pairs at 2.46 Å and none of the Fe2–Fe3 pairs at 2.49 Å", "energy_meV_per_magnetic_atom": 117}, {"order": "spins opposed in none of the Co–Fe1 pairs at 2.45 Å, none of the Co–Fe2 pairs at 2.45 Å, none of the Fe3–Fe3 pairs at 2.46 Å and all of the Fe2–Fe3 pairs at 2.49 Å", "energy_meV_per_magnetic_atom": 214}, {"order": "spins opposed in all of the Co–Fe1 pairs at 2.45 Å, none of the Co–Fe2 pairs at 2.45 Å, none of the Fe3–Fe3 pairs at 2.46 Å and none of the Fe2–Fe3 pairs at 2.49 Å (1.3 μB on Co)", "energy_meV_per_magnetic_atom": 246}]}, "structure": {"cell": {"a": 2.835, "c": 20.005}, "sites": [["Fe", "2a", 0, 0, 0], ["Fe", "4e", 0, 0, 0.1411], ["Fe", "4e", 0, 0, 0.2855], ["Co", "4e", 0, 0, 0.4296]], "relaxed_in": "r²SCAN", "starting_structure": "a calculated one from the Alexandria database"}, "ground_state": {"method": "r²SCAN", "program": "dft", "energy_above_hull_meV_per_atom": 0}, "notes_on_the_results": {"notes": ["By their coarse meshes of k-points, the list's energies can be several meV off.", "The polarisation is averaged over about 0.1 eV, and is negative since it favours the minority spin.", "This is the lowest state found from 35 collinear starts. The list's distances and energies, per Fe or Co atom, are from rougher runs with fewer k-points, on the structure relaxed from parallel spins. With the two compared states relaxed and with the full k-points, the best other state lies 115 meV per Fe or Co atom higher. The list leaves out further states, from +245 up."]}}